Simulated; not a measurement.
{"formula": "ZnHfTeO6", "space_group": "P-31c", "property": "orbital make-up of the electronic states", "method": {"name": "r²SCAN, with Löwdin's projections of the states", "program": "our DFT code", "known_error": "In our tests on 61 crystals, our DFT code and VASP agreed within 0.05 eV on a centre and 1 point on a share nine times in ten, but another choice of orbitals often changes a share by 10 to 60% of itself, and typically moves a centre by 0.1 eV, or by 0.3 for an early metal's d and 0.7 for a metal's p."}, "notes": ["Our DFT code projects the states on free atoms' orbitals, made orthogonal by Löwdin's method, and our own script averages over energy, so counts and shares are approximate.", "A shell's centre is the mean energy of the middle 80% of its filled states, over all its element's atoms, and its marks are the means around their 10% and 90% points. Its count includes its share of the bonds, so a formally empty shell has one too.", "What a shell has below the lowest energy that is counted, as in the 2s bands of N, O and F, is left out, so its count can be short.", "In our tests against measurement (in arXiv:1505.05245 and arXiv:2007.11150), r²SCAN put the d states of Zn and Cd 1.6 to 3.2 eV too high.", "Energies are from the valence-band top, and states are counted down to −12 eV, or −17 for Zn 3d and Te 5s. A shell may have gaps between its marks, so its centre is a mean and needn't be a level. Weight in a distant band can pull a mark far out, and the centre too.", "The shares of the highest filled and the lowest empty state are means over any states that are degenerate with them. Those within 0.3 eV can differ, since a flatter band nearby can outweigh that state.", "These states are calculated without spin–orbit coupling, which would split Hf 5d and Te 5p.", "The remaining notes are on the crystal's structure and ground state.", "The gap in r²SCAN is typically 20 to 30% too narrow, by our tests."], "caution": "Some of these results are doubtful; see the notes after them.", "values": {"filled_shells": {"Zn 3d": {"electrons_per_atom": 10.0, "centre_eV": -4.11, "lower_mark_eV": -4.8, "upper_mark_eV": -2.5}, "Hf 5d": {"electrons_per_atom": 1.6, "centre_eV": -3.2, "lower_mark_eV": -5.8, "upper_mark_eV": -1.0}, "Te 5s": {"electrons_per_atom": 0.7, "centre_eV": -9.18, "lower_mark_eV": -9.7, "upper_mark_eV": -7.4}, "Te 5p": {"electrons_per_atom": 1.2, "centre_eV": -5.28, "lower_mark_eV": -6.0, "upper_mark_eV": -3.3}, "O 2p": {"electrons_per_atom": 5.0, "centre_eV": -2.31, "lower_mark_eV": -5.5, "upper_mark_eV": -0.4}}, "shares_within_0.3_eV_of_the_valence_band_top_percent": {"O 2p": 96, "Zn 3d": 1, "Hf 5d": 1, "the rest": 2}, "shares_within_0.3_eV_of_the_conduction_band_bottom_percent": {"O 2p": 26, "Te 5s": 22, "Hf 5d": 5, "the rest": 46}, "shares_of_the_highest_filled_state_percent": {"O 2p": 96, "Zn 3d": 2, "Hf 5d": 1, "the rest": 1}, "shares_of_the_lowest_empty_state_percent": {"O 2p": 22, "Te 5s": 21, "Hf 5d": 5, "the rest": 52}}, "structure": {"cell": {"a": 5.261, "c": 8.89}, "sites": [["Zn", "2b", 0, 0, 0], ["Hf", "2c", "1/3", "2/3", 0.25], ["Te", "2d", "2/3", "1/3", 0.25], ["O", "12i", 0.0223, 0.362, 0.6315]], "relaxed_in": "r²SCAN", "starting_structure": "a calculated one from the Alexandria database"}, "ground_state": {"method": "r²SCAN", "program": "our DFT code", "energy_above_hull_meV_per_atom": 149, "magnetic_order": "none"}, "notes_on_the_results": {"notes": ["The rest of the states lies in shells that aren't named, such as most elements' outer s, or in no orbital, as between the atoms. At the conduction-band bottom it is so large that the named shells are a poor description. Most metals' empty p shells aren't projected on, so their neighbours' counts and shares take in part of that weight.", "The remaining notes are on the crystal's structure and ground state.", "The crystal lies 149 meV per atom above another structure of this formula, one from our own calculations in space group P321."]}, "run_times": {"this_property": ["Our DFT code, r²SCAN single point with density of states (18 atoms, 108 k-points, 1,008-point k-mesh for the density of states): 23 s on 16 vCPUs (AMD EPYC)."]}}